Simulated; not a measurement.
{"formula": "Mn6Ni16As7", "space_group": "Fm-3m", "property": "relaxed structure and formation energy", "method": {"name": "r²SCAN", "program": "dft", "known_error": "On magnetic metals in our tests, it missed measured formation enthalpies by 0.08 eV per atom and volumes by 2% on average. Its competing phases and elements may have used any of our builds. Put on one zero, their energies agreed within 0.13 meV per atom in nine of ten, but about one magnetic run in fifty ended in another state."}, "notes": ["A learned potential took the relaxation's first steps, and DFT finished it. No distortion of lower symmetry was looked for, except any that an order of spins or orbitals brings, so the crystal may be unstable against one.", "The hull is built from a list of measured and predicted phases of these elements, in the same method. Most of those were relaxed by a learned potential and then loosely by DFT, which in a few left the potential's cell as it was.", "In our tests the cohesive energies of 22 transition metals missed by 0.4 eV per atom on average, and a compound carries its elements' errors in proportion.", "The states at the Fermi level are averaged over about 0.1 eV.", "A label such as Ni1 counts that element's sites, in the structure's order.", "Our list of phases has no other structure of this formula, so none was compared.", "r²SCAN can give a metal moments that are too large, or that the real one lacks, and can choose the wrong order."], "caution": "Some of these results are doubtful; see the notes after them.", "values": {"formation_energy_eV_per_atom": -0.305, "energy_above_hull_meV_per_atom": 4, "cohesive_energy_eV_per_atom": 4.23, "band_gap_eV": 0.0, "states_at_fermi_level_per_eV_per_atom": 0.42, "unenhanced_sommerfeld_coefficient_mJ_per_K2_per_mol_of_atoms": 0.99, "density_g_per_cm3": 8.33, "volume_Å3_per_atom": 12.32, "magnetic_order": "ferromagnetic", "kind_of_order_is_decided_in_this_method": false, "net_moment_μB_per_formula_unit": 25.78, "dimensions_of_bonding": 3, "is_polar": false, "nearest_neighbours_Å": {"Ni–As": 2.3, "Mn–Ni": 2.65}, "neighbours": {"Mn": "8 Ni (4 at 2.65 and 4 at 2.90 Å), 4 As at 2.91 Å and 4 Mn at 2.97 Å", "Ni1": "4 As (1 at 2.30 and 3 at 2.49 Å), 6 Ni (3 at 2.55 and 3 at 2.65 Å) and 3 Mn at 2.90 Å [NiAs₄ tetrahedron, angles 106 to 113°]", "Ni2": "3 As at 2.30 Å, 6 Ni (3 at 2.55 and 3 at 2.68 Å) and 3 Mn at 2.65 Å", "As1": "8 Ni at 2.30 Å [AsNi₈ cube]", "As2": "8 Ni (4 at 2.30 and 4 at 2.49 Å) and 4 Mn at 2.91 Å [AsNi₈Mn₄ icosahedron]"}, "lowest_mixture_of_other_formulas": [{"formula": "MnNiAs", "space_group": "F-43m", "share_of_atoms": 0.356, "formation_energy_eV_per_atom": -0.415, "structure_is_by_analogy": true}, {"formula": "MnNi3", "space_group": "Pm-3m", "share_of_atoms": 0.352, "formation_energy_eV_per_atom": -0.203, "structure_is_from": "the Materials Project"}, {"formula": "Ni11As8", "space_group": "P4_12_12", "share_of_atoms": 0.291, "formation_energy_eV_per_atom": -0.309, "structure_is_from": "the Materials Project"}], "energy_above_that_mixture_meV_per_atom": 4}, "measured": ["Measured at an unlisted temperature: a = 11.400 Å (Lambert-Andron et al., physica status solidi (a), 1984; COD 1008796). The relaxed volume is 3.5% smaller. In the measured cell, the relaxed fractional coordinates put every atom within 0.10 Å of its measured place. One Mn atom's 4 nearest Mn in the measured crystal lie at a mean of 3.14 Å, and in the relaxed one the same atoms lie at a mean of 2.97 Å. Either the calculation or the measurement may be at fault, since published coordinates are often much less sure than the cell.", "Measured: volume 12.77 Å³/atom (diffraction)."], "structure": {"cell": {"a": 11.264}, "sites": [["Mn", "24e", 0.3138, 0, 0], ["Ni", "32f", 0.1178, 0.1178, 0.1178], ["Ni", "32f", 0.3343, 0.3343, 0.3343], ["As", "4a", 0, 0, 0], ["As", "24d", 0, 0.25, 0.25]], "relaxed_in": "r²SCAN", "before_relaxation": {"source": "a measured one from the Crystallography Open Database", "space_group": "Fm-3m", "cell": {"a": 11.4}, "sites": [["Mn", "24e", 0.3051, 0, 0], ["Ni", "32f", 0.118, 0.118, 0.118], ["Ni", "32f", 0.3351, 0.3351, 0.3351], ["As", "4a", 0, 0, 0], ["As", "24d", 0, 0.25, 0.25]]}}, "notes_on_the_results": {"notes": ["Through its 4 As, Mn shares edges with 8 Ni, and corners with 12 Mn (Mn–As–Mn 61 to 180°) and 16 Ni. Through its 4 As, Ni1 shares edges with 3 Mn and 6 Ni, and corners with 6 Mn and 16 Ni (Ni–As–Ni 109 to 180°). Through its 3 As, Ni2 shares edges with 3 Mn and 3 Ni, and corners with 6 Mn and 15 Ni (Ni–As–Ni 71 to 180°).", "The formation energy is relative to antiferromagnetic δ-Mn (lower in r²SCAN than its usual form), ferromagnetic fcc Ni and black As (not its usual form).", "The relaxed crystal is itself among the listed phases, one from the Materials Project, and the Materials Project or the COD lists a sample in its space group.", "The magnetic order is undecided, since the lowest states are too close to rank with confidence."]}, "run_times": {"relaxation_and_ground_state": ["r²SCAN single point, 11 runs (spin-polarised): from 34 s (29 atoms, 128 k-points, light settings) to 7.0 min (116 atoms, 32 k-points, light settings) on 4 vCPUs, summing to 26 min.", "r²SCAN single point, 3 runs (spin-polarised): from 4 s (58 atoms, 64 k-points, light settings) to 4 s (29 atoms, 8×8×8 k-mesh) on one H100 GPU, summing to 12 s.", "r²SCAN single point, 3 runs (58 atoms, spin-polarised): from 60 s (64 k-points, light settings) to 5.7 min (256 k-points) on 16 vCPUs (AMD EPYC), summing to 12 min.", "r²SCAN relaxation, 2 runs (spin-polarised): 41 s (29 atoms, 5×5×5 k-mesh, 5 steps) and 52 s (58 atoms, 64 k-points, 6 steps) on 16 vCPUs.", "r²SCAN relaxation (58 atoms, 64 k-points, spin-polarised, 5 steps): 6 s on one H100 GPU.", "r²SCAN single point with band energies (29 atoms, 8×8×8 k-mesh, bands at 47 k-points, spin-polarised): 52 s on 16 vCPUs (AMD EPYC).", "Together these used 5.6 vCPU-hours and 17 s of an H100."]}}